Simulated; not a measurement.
{"material": "amorphous Hf₈₅Lu₉Sr₆ oxynitride with 50% N", "nominal_atomic_percent": {"Hf": 33.78, "Lu": 3.58, "N": 30.13, "O": 30.13, "Sr": 2.38}, "how_its_cells_were_made": "The learned potential PET-MAD-S 1.6 cooled 6 melts of about 101 atoms (starting temperature 4400 to 4500 K) at 97 to 300 K/ps, with its pressure corrected to DFT's, to 45% of their starting temperature, and then to 300 K in a few ps. VASP, in r²SCAN+rVV10 without spin, then relaxed each glass's atoms and volume at 0 K. Springs kept the hot anions from pairing. So fast a quench leaves more disorder than a real glass has, and the composition may really crystallise or unmix.", "cell": "Number 2 of 6. One cell's values scatter about the glass's.", "atoms_in_the_cell": {"Hf": 35, "Lu": 3, "N": 31, "O": 31, "Sr": 3}, "structure": {"method": "A learned potential's quench, last relaxed in r²SCAN+rVV10 by our DFT code.", "cubic_cell_side_angstrom": 11.063, "positions_angstrom": {"Hf": [[2.1, 9.25, 0.72], [8.75, 3.61, 3.42], [9.92, 9.04, 7.1], [2.53, 5.74, 6.13], [9.3, 1.16, 5.69], [3.6, 6.39, 1.68], [0.06, 3.71, 5.53], [1.1, 3.03, 1.05], [1.54, 10.77, 6.93], [7.89, 7.02, 2.09], [6.54, 1.07, 3.54], [8.23, 7.06, 8.89], [2.47, 5.09, 10.16], [9.92, 9.59, 3.87], [7.08, 9.03, 5.02], [8.81, 6.32, 5.79], [3.53, 3.27, 4.02], [4.88, 2.25, 9.3], [9.42, 9.01, 0.34], [2.05, 8.05, 8.25], [4.5, 0.2, 5.91], [2.32, 2.65, 7.58], [7.32, 10.13, 8.38], [7.17, 1.22, 0.32], [5.07, 5.07, 7.95], [8.27, 3.46, 8.29], [9.42, 3.93, 0.03], [10.96, 5.34, 8.6], [5.67, 7.33, 10.77], [5.13, 8.16, 7.44], [5.16, 9.51, 2.43], [4.07, 10.55, 9.22], [5.45, 6.16, 4.25], [1.23, 1.0, 4.04], [6.32, 3.4, 5.74]], "Lu": [[6.07, 4.08, 1.72], [9.91, 1.12, 1.99], [3.9, 1.15, 1.44]], "N": [[1.27, 6.54, 9.43], [0.43, 3.97, 10.27], [3.5, 0.96, 10.44], [8.94, 5.09, 9.43], [9.89, 6.89, 7.56], [2.29, 2.21, 2.73], [5.48, 10.4, 4.25], [10.51, 2.12, 4.24], [6.21, 3.16, 7.89], [3.73, 6.65, 7.74], [4.57, 4.87, 5.77], [3.48, 9.52, 7.34], [8.35, 10.81, 4.08], [8.6, 2.39, 10.07], [5.9, 0.1, 1.56], [4.25, 5.86, 10.84], [1.24, 4.53, 7.16], [7.77, 2.29, 4.86], [3.6, 3.84, 8.84], [9.73, 2.94, 6.93], [3.76, 1.13, 7.73], [7.8, 7.54, 0.02], [0.6, 9.47, 8.07], [4.97, 2.01, 5.11], [9.86, 5.03, 4.59], [7.46, 8.3, 7.27], [7.83, 2.22, 2.01], [10.99, 10.59, 5.57], [9.24, 8.33, 5.25], [10.46, 3.46, 1.91], [9.65, 8.13, 2.2]], "O": [[6.75, 4.45, 3.86], [5.03, 2.49, 2.69], [0.95, 1.32, 7.94], [2.15, 4.94, 1.16], [3.1, 10.3, 2.15], [7.45, 5.13, 6.77], [0.25, 9.45, 0.05], [4.33, 8.35, 0.85], [5.38, 7.81, 5.52], [8.32, 4.99, 1.67], [6.13, 10.35, 6.78], [0.32, 10.71, 2.83], [5.59, 9.0, 9.37], [1.65, 7.48, 6.13], [7.39, 6.84, 4.35], [2.01, 2.45, 5.54], [8.88, 10.99, 7.42], [4.15, 7.49, 3.38], [4.25, 4.89, 2.95], [8.78, 10.89, 0.53], [6.19, 0.46, 9.46], [5.91, 6.35, 1.75], [1.89, 7.63, 1.85], [6.89, 8.65, 2.85], [6.22, 6.49, 8.9], [0.41, 1.25, 0.59], [1.86, 4.86, 4.42], [8.99, 9.09, 9.25], [2.64, 10.93, 5.08], [5.74, 2.73, 0.03], [2.79, 9.1, 9.92]], "Sr": [[2.32, 8.74, 4.19], [0.24, 5.93, 2.64], [10.53, 0.55, 9.6]]}}, "density": {"method": "The volume that VASP's r²SCAN+rVV10 gave after the learned potential's quench.", "known_error": "It was 4% from the measured density (root mean square) in 45 oxide glasses and dense films.", "g_per_cm3": 9.77}, "thermal_conductivity": {"method": "Calculated by the harmonic theory of Allen and Feldman, in r²SCAN+rVV10 without spin, by our plane-wave PAW DFT code. That relaxed the cell's atoms again at its volume, to 0.003 eV/Å, and found its force constants by perturbation theory, at 500 eV and Γ. They were interpolated to 4×4×4 wavevectors, with the long-ranged forces of the Born charges. A mode's diffusivity sums its couplings to the others by the heat flux, and we gave that sum's delta function a Gaussian's standard deviation of 1 meV, which is four spacings of the lower half of the modes. The modes have Bose–Einstein statistics, and the structure is frozen at every temperature. Anharmonicity, the long free paths of sound waves, any electrons' heat and a film's interfaces are left out.", "known_error": "It usually reads low, and it failed its check on films. For about 55 bulk oxide glasses at room temperature, it gave a median 0.8 of the measured value, and 0.65 to 1.1 for eight in ten. About a quarter of those were measured as diffusivities, which we multiplied by our own heat capacities. For 19 oxide and nitride films the median was 0.8 too, but that range was 0.5 to 1.6, and it predicted the changes between one laboratory's films no better than assuming none. In–Zn and In–Ga–Zn oxides read 0.45 to 0.75, and no oxide of Hf or Zr could be checked. Other temperatures are nearly unchecked, and the cold values can be much lower still, as Si₃N₄'s was at 100 K.", "cautions": ["Some of these results are doubtful; see the notes after them."], "at_300_k_w_per_m_k": 0.795, "along_x_y_and_z_at_300_k_w_per_m_k": [0.804, 0.827, 0.752], "by_temperature_w_per_m_k": {"100 K": 0.414, "150 K": 0.553, "200 K": 0.66, "250 K": 0.738, "300 K": 0.795, "400 K": 0.865, "500 K": 0.904, "600 K": 0.928}, "notes_on_the_results": {"cautions": ["In this cell, the Bragg reflections are near or over our limit for a glass, so there may be some crystalline order."]}}, "dielectric_response": {"method": "Perturbation theory in r²SCAN+rVV10 by our DFT code, on a shifted 2×2×2 mesh, with the ions' part from the harmonic modes at Γ. One soft mode can dominate that part in a cell.", "known_error": "These weren't themselves checked against measurements. In 356 oxide cells both constants were a median 2% above those of a method in VASP, whose static constant erred by about 25% against measured oxides. That one was 1.6 to 1.8 times too high for five of nine films with much La or Zr, and only 0.4 to 0.6 of the four highest measured constants, those of Nb₂O₅, SrTa₂O₆, LaLuO₃ and a bismuth borate.", "electronic_dielectric_constant": 5.93, "static_dielectric_constant": 25.0, "mean_born_charges_e": {"Hf": 4.78, "Lu": 3.56, "N": -3.33, "O": -2.68, "Sr": 2.76}}, "notes_on_the_results": {"remarks": ["1 of the 6 melts showed Bragg peaks at first, and ended amorphous only when cooled again, faster."]}, "run_times": ["r²SCAN+rVV10 relaxation, perturbation theory with a field and Allen–Feldman sums in our DFT code (103 atoms): 1,065 s on 16 vCPUs (AMD EPYC)."]}